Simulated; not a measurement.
{"formula": "Na2FeSe2", "space_group": "Ibam", "property": "refractive index and optical absorption", "method": {"name": "r²SCAN by independent particles, moved to HSE06's gap, without excitons, local fields, phonons or spin–orbit coupling", "program": "dft", "known_error": "We have no test on magnets, and in our tests on 54 other crystals with direct gaps over 1.2 eV, it missed the refractive index measured below the gap by 3% on average."}, "notes": ["In a magnet one shift for all transitions is crude, and those within an ion's own shell, which colour many such crystals, are missing.", "HSE06 can open a false gap in a magnetic chalcogenide, pnictide or intermetallic compound of V, Cr, Fe, Co or Ni that is really a metal, or make a real gap far too wide: in one of our tests three times the measured one.", "The onsets share the error of HSE06's gap. In our tests on 44 magnetic insulators of 3d metals, HSE06 missed the measured gap, mostly an edge of absorption, by 0.7 eV on average, and was usually too wide.", "The remaining notes are on the crystal's structure and ground state.", "r²SCAN can choose the wrong magnetic order, or give one to a crystal that really has none.", "r²SCAN puts the magnetic metals Cr, Fe and Co too low in energy beside many of their compounds, so this crystal's energy above the hull may be too high."], "caution": "Some of these results are doubtful; see the notes after them.", "structure": {"cell": {"a": 6.644, "b": 11.995, "c": 5.776}, "sites": [["Na", "8j", 0.1614, 0.3572, 0], ["Fe", "4a", 0, 0, 0.25], ["Se", "8j", 0.2168, 0.1143, 0]], "relaxed_in": "r²SCAN", "starting_structure": "a calculated one from the Open Quantum Materials Database"}, "values": {"refractive_index_at_long_wavelengths": 2.31, "electronic_permittivity": 5.34, "refractive_index_at_589_nm": 2.85, "refractive_index_at_589_nm_by_polarisation": {"along a": 2.39, "along b": 2.32, "along c": 3.65}, "birefringence_at_long_wavelengths": 0.398, "birefringence_at_589_nm": 1.339, "abbe_number": null, "onset_of_direct_absorption_at_1_per_μm_eV": 2.2, "onset_above_band_gap_eV": 0.12, "onset_of_direct_absorption_at_10_per_μm_eV": 2.28, "direct_absorption_at_589_nm_per_μm": 0, "efficiency_of_an_ideal_solar_cell_0.5_μm_thick_by_direct_absorption_percent": 17.9}, "ground_state": {"method": "r²SCAN", "program": "dft", "energy_above_hull_meV_per_atom": 1, "magnetic_order": "antiferromagnetic"}, "notes_on_the_results": {"notes": ["Every transition is moved up by 0.78 eV, which makes the least direct gap 2.12 eV, as in HSE06. The band gap in HSE06 is 2.08 eV, and without phonons nothing is absorbed between the two.", "The transition across r²SCAN's least direct gap is forbidden or nearly so: its Kane energy 2|p|²/m is under 0.01 eV. The first transition at that point whose mean Kane energy is 1 eV or more lies 2.77 eV higher.", "Some polarisation reaches 1 per μm at 2.17 eV, and at 2.62 eV all of them do, a spread of 0.45 eV. By axis, it is first reached at 2.54 eV along a, 2.59 eV along b and 2.17 eV along c.", "Up to 9 eV, the mean ε₂, smoothed by 0.1 eV, has 5 peaks, of which the lowest in energy and the most prominent are 6.1 at 2.4 eV, 2.8 at 3.3 eV, 4.6 at 5.0 eV and 6.1 at 7.5 eV.", "The mean index doesn't rise from 656 nm to 486, where it is 2.62 and 1.75, so it has no Abbe number.", "Sunlight (AM1.5G) offers 12.9 mA/cm² above the band gap of 2.08 eV, of which a film 500 nm thick on a mirror, with no reflection at its front, absorbs 11.0. With only the radiative loss of a perfect absorber with that gap, a film's efficiency would be 17.9%.", "The order of its spins splits polarisations that the given structure makes alike, so the spread of the onsets is unsure, and the birefringence may owe something to that order.", "The remaining notes are on the crystal's structure and ground state.", "Without a U, the gap in r²SCAN of a compound with moments on an open d shell can be several times too narrow."]}, "run_times": {"this_property": ["HSE06 single point with band energies (20 atoms, 25 k-points, bands at 9 k-points, spin-polarised): 1.8 min on 16 vCPUs (Intel Xeon).", "r²SCAN single point with independent-particle optics (20 atoms, 120 k-points, 30-point k-mesh for the optics, 238 bands, k·p interpolation between the k-points, spin-polarised): 65 s on 16 vCPUs (Intel Xeon).", "r²SCAN single point with independent-particle optics (20 atoms, 120 k-points, 1 k-point for the optics, 50 empty bands, spin-polarised): 59 s on 16 vCPUs (Intel Xeon).", "Together these used 62 vCPU-minutes."]}}